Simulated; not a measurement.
{"formula": "C4H7ClN2Na2O4S", "space_group": "Imma", "property": "point defect", "of": {"defect": "O vacancy", "site": ["O", "8h", 0, 0.0812, 0.6475]}, "method": {"name": "DD-RSH-CAM supercell at one k-point, with the atoms held where r²SCAN+rVV10 left them after a search in PBEsol, and corrected for its size", "program": "VASP 6.6.1, with our DFT code for the band gap and the permittivities, and pydefect 0.10.1 for the correction", "known_error": "Seven anion vacancies' levels were 0.2 eV from measured ones on average."}, "notes": ["Charges from +2 to −2 were calculated, in a supercell of 84 atoms whose images lie 10.0 Å apart. There, at one mean-value k-point, away from Γ, VASP relaxed 14 defect structures with PBEsol, and then, with r²SCAN+rVV10, the best at each charge that the defect held. A relaxation stops, often at its first step in the second functional, once it is predicted to gain under 4 meV more in the first or 8 meV in the second, and that gain is counted. One that runs out of steps may have up to 50 meV left. The size correction (after Kumagai and Oba) uses a static permittivity of 3.9 to 5.4 by axis. Of two sites it is on the one that is lowest at a charge of 0, by 0.82 eV in PBEsol. Its other charges were started only there, and on another site its levels may differ.", "In our tests on nine oxides of Zn, Cd or main-group metals, DD-RSH-CAM's gap was always wider than the measured one, by 0.7 eV on average. So this gap may be too wide, and levels may lie nearer one edge or both than is given.", "The remaining notes are on the crystal's structure and ground state.", "The gap in r²SCAN+rVV10 is typically 20 to 30% too narrow, by our tests."], "caution": "Some of these results are doubtful; see the notes after them.", "values": {"host_band_gap_eV": 5.7, "stable_charges": [0], "transition_levels": []}, "structure": {"cell": {"a": 6.419, "b": 16.696, "c": 8.745}, "sites": [["Na", "8g", 0.25, 0.0061, 0.25], ["C", "4e", 0, 0.25, 0.0371], ["C", "4e", 0, 0.25, 0.3585], ["C", "8h", 0, 0.1773, 0.279], ["O", "8h", 0, 0.0812, 0.6475], ["O", "8h", 0, 0.1078, 0.3363], ["N", "8h", 0, 0.1816, 0.1198], ["H", "4e", 0, 0.25, 0.4821], ["H", "8h", 0, 0.0964, 0.539], ["H", "8h", 0, 0.1307, 0.7064], ["H", "8h", 0, 0.1284, 0.0616], ["S", "4e", 0, 0.25, 0.8459], ["Cl", "4a", 0, 0, 0]], "relaxed_in": "r²SCAN+rVV10", "starting_structure": "a measured one from the Crystallography Open Database"}, "ground_state": {"method": "r²SCAN+rVV10", "program": "our DFT code", "energy_above_hull_meV_per_atom": 73, "magnetic_order": "none"}, "notes_on_the_results": {"notes": ["VASP then ran DD-RSH-CAM on one of the defect's structures and on the perfect cell, with the atoms held. Those are the states that were stable in r²SCAN or might become so, and the hybrid hasn't tested any other charge. The valence-band top is the perfect cell's highest level, moved by r²SCAN's step from its k-point to the true top, and the gap of 5.7 eV is DD-RSH-CAM's by our DFT code. DD-RSH-CAM's share of exact exchange falls from 100% at short range to 36% at long range, which is the inverse of the crystal's electronic permittivity, and is half way between at 0.4 Å.", "The defect is neutral at every Fermi level, with no level found in the gap. No positive state was found to be stable in the gap. No negative state was found to be stable in the gap.", "Counting from the valence-band top, the study from r²SCAN+rVV10's energies, in HSE06's gap of 3.8 eV, has no level in the gap.", "At a charge of 0, its 2 nearest H (at first 0.98 Å away) move about 0.55 Å inwards, and two H have formed a bond of 0.75 Å.", "At a charge of 0, DD-RSH-CAM leaves a force of 1.0 eV/Å, net of any in the perfect cell, on an atom, so that state might gain up to some tenths of an eV by relaxing."]}, "run_times": {"this_property": ["Our DFT code, r²SCAN DFPT permittivity and Born charges with their ground state (42 atoms, 24 k-points, further k-points of its own for the field's response): 20 s on 16 vCPUs (AMD EPYC).", "Our DFT code, RPA@r²SCAN dielectric matrix at one q-point with its ground state (42 atoms, 3 k-points, 1,955 empty bands, 150 eV screening cutoff): 93 s on 16 vCPUs (Intel Xeon).", "Our DFT code, DD-RSH-CAM single point (42 atoms, 16 k-points): 2.1 min on 16 vCPUs (Intel Xeon).", "Our DFT code, r²SCAN single point (42 atoms, 24 k-points): 13 s on 4 vCPUs (AMD EPYC).", "Our DFT code, r²SCAN single point (42 atoms, 96 k-points): 10 s on 16 vCPUs (AMD EPYC).", "Our DFT code, r²SCAN single point with band energies (42 atoms, 24 k-points, bands at 46 k-points): 16 s on 16 vCPUs (AMD EPYC).", "Our DFT code, r²SCAN single point with band energies (42 atoms, 24 k-points, bands at 4 k-points): 13 s on 4 vCPUs (AMD EPYC).", "Our DFT code, HSE06 single point (42 atoms, 16 k-points): 80 s on 16 vCPUs (AMD EPYC).", "Our DFT code, r²SCAN single point with band energies (42 atoms, 48 k-points, bands at 4 k-points): 7 s on 16 vCPUs (AMD EPYC).", "Our DFT code, r²SCAN DFPT Γ-point phonons, permittivity and Born charges with their ground state (42 atoms, 24 k-points, further k-points of its own for the field's response): 86 s on 16 vCPUs (AMD EPYC).", "pydefect, finite-size charge corrections, 10 runs: 2 to 4 s each on 4 vCPUs, summing to 24 s.", "Its runs, timed or not, include those on the perfect crystal, and the semilocal search for the defect's structures."]}}